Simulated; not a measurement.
{"formula": "Tl5Zr2F13", "space_group": "C2/m", "property": "Bader charges", "method": {"name": "r²SCAN, with Bader's analysis of the density", "program": "our DFT code", "known_error": "In our tests on over 100 crystals, our DFT code's and VASP's mean charges of an element differed by 0.01 e in the median, and by about 0.3 e at most, in perchlorates, where our DFT code's match a calculation with all the electrons."}, "notes": ["A Bader charge is not an oxidation state: in a salt it's usually smaller, and in an alloy it also counts how the atoms share the space.", "Our own script averages the atoms' charges, and gives any maximum of the density on a bond between two like atoms of a non-metal or metalloid to those atoms.", "The values leave out spin–orbit coupling.", "The remaining notes are on the crystal's structure and ground state.", "The gap of a halide in r²SCAN is typically 25 to 35% too narrow, by our tests.", "With spin–orbit coupling a gap in r²SCAN is usually too narrow, so it needn't be nearer the real one than the gap without."], "values": {"mean_charges_e": {"Tl": 0.89, "Zr": 2.87, "F": -0.79}, "mean_basin_volumes_Å3": {"Tl": 30.3, "Zr": 9.8, "F": 15.3}}, "structure": {"cell": {"a": 13.011, "b": 6.543, "c": 8.828, "beta": 95.86}, "sites": [["Tl", "2a", 0, 0, 0], ["Tl", "4i", 0.1483, 0, 0.4246], ["Tl", "4i", 0.2805, 0, 0.8374], ["Zr", "4i", 0.4249, 0, 0.2676], ["F", "2d", 0, 0.5, 0.5], ["F", "8j", 0.0424, 0.2957, 0.2479], ["F", "8j", 0.1345, 0.31, 0.9085], ["F", "8j", 0.1683, 0.3007, 0.6282]], "relaxed_in": "r²SCAN", "starting_structure": "a calculated one from the Open Quantum Materials Database"}, "ground_state": {"method": "r²SCAN", "program": "our DFT code", "energy_above_hull_meV_per_atom": 13, "magnetic_order": "none"}, "run_times": {"this_property": ["Our DFT code, r²SCAN single point with Bader charges (20 atoms, 120 k-points): 19 s on 16 vCPUs (Intel Xeon)."]}}